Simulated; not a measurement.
{"material": "amorphous Mg₂Y₂O₅ on Ge", "family": "amorphous insulators on silicon, germanium and other cubic channels", "design": {"channel": "Ge", "host": "Y", "guest": "Mg", "share": 0.5, "nitrogen": 0}, "what": "one periodic stack of amorphous Mg₂Y₂O₅ and Ge(001), with two interfaces", "formula": "Mg30Y30Ge88O91", "method": "A stack is periodic, with two abrupt interfaces on Ge(001), and has no native oxide, interlayer, hydrogen or fixed charge. The insulator has just enough extra anions to take the electrons of the faces' cut bonds. The insulator was melted and quenched between the faces by the learned potential PET-MAD, with every mass set to 25 u, under restraints that keep the channel whole, its back bonds free of anions, the anions apart and the film unpolarised. Then r²SCAN relaxed it for up to about eight steps at one k-point, with the channel's inner planes held, and lined up the two sides by the potentials at their atoms. The insulator's edges are medians over 6 cells of the glass alone, which PET-MAD quenched and r²SCAN relaxed. They are from PBE0 with 1/ε∞ of exact exchange, in one snapshot of PET-MAD's zero-point and 300 K vibrations. The channel's edges are HSE06's at r²SCAN's lattice, with the valence edge raised as spin–orbit coupling raises r²SCAN's. The code is our DFT code, but for the channel's lattice and spin–orbit shift and the glass's ε∞, which are VASP's.", "check_against_measurements": {"summary": "This method failed its check, against internal photoemission from one group on 12 channels and photoemission from seven groups on silicon. Between channels, a change in the insulator's conduction edge over the channel's valence edge was 0.68 eV off (root mean square), where 0.5 was allowed and predicting no change gives 0.70. A change of insulator was 0.69 eV off for electrons, against 0.64, and 0.87 for holes, against 0.92. Without silica, both were about twice as far off as predicting no change. Against internal photoemission, the conduction edges of insulators other than silica lay 0.5 eV too low on silicon, on average, and 0.5 eV too high on germanium. Barriers for holes were 0.7 eV too high on average, and Al₂O₃'s and HfO₂'s on silicon 0.9 to 2.3 eV too high. Nine of the alloy channels weren't compared, SiGe among them. The channel's gap, which the barrier for electrons subtracts, is unchecked, as are the density, the permittivity and the bonds.", "properties": {}}, "caveats": ["The potential feels no long-range field, and it sets where the ions near the interface end up, and so the interface's dipole. Melting eight pairs again in r²SCAN moved their mean barriers by up to 0.7 eV, and the standard errors leave that out.", "A stack has a gap if r²SCAN gives it over 0.3 eV at its one k-point. The others are averaged in, and the mean is unsound if they are the majority.", "By our own rule, a cell is partly crystallised if its cations' strongest Bragg peak is over half a perfect crystal's. Glassy ones have 0.15 to 0.4 of it, and some lie between.", "The hybrid's gaps of these glasses can miss those of real films by about 2 eV either way. Silica's is 9.9 eV against a measured 8.9 (Afanas'ev and Stesmans, 2000)."], "this_stack": {"electron_barrier_ev": 2.536, "hole_barrier_ev": 2.518, "r2scan_gap_at_one_k_point_ev": 0.965}, "mean_of_all_stacks": {"electron_barrier_ev": 2.555, "hole_barrier_ev": 2.498, "percent_with_a_gap": 90.0}, "partly_crystallised": false, "strongest_bragg_peak_of_the_cations": 0.223, "mean_atom_of_the_channel_faces": {"bonds_to_insulator_anions": 2.062, "bonds_to_insulator_cations": 0.125, "bonds_along_the_face": 0.0, "share_with_under_four_bonds": 0.0}, "largest_force_left_ev_angstrom": 0.125, "quench_ps": 13.8, "structure_from_learned_potential": {"lattice_angstrom": [[11.361, 0.0, 0.0], [0.0, 11.361, 0.0], [0.0, 0.0, 32.439]], "sites_fractional": [["Ge", 0.0207, 0.0123, 0.4375], ["Ge", 0.235, 0.2168, 0.4433], ["Ge", 0.9932, 0.4891, 0.4452], ["Ge", 0.2756, 0.7875, 0.4263], ["Ge", 0.4972, 0.0027, 0.4318], ["Ge", 0.7708, 0.2881, 0.4355], ["Ge", 0.524, 0.5108, 0.4285], ["Ge", 0.7159, 0.7378, 0.443], ["Ge", 0.128, 0.3714, 0.4004], ["Ge", 0.3743, 0.135, 0.392], ["Ge", 0.1278, 0.8916, 0.3878], ["Ge", 0.378, 0.6265, 0.3912], ["Ge", 0.6404, 0.3831, 0.3864], ["Ge", 0.8789, 0.1308, 0.3979], ["Ge", 0.6306, 0.8772, 0.3927], ["Ge", 0.8792, 0.6349, 0.4015], ["Ge", 0.0026, 0.2523, 0.3525], ["Ge", 0.2575, 0.009, 0.3469], ["Ge", 0.0003, 0.7524, 0.3521], ["Ge", 0.2473, 0.497, 0.3523], ["Ge", 0.5041, 0.2553, 0.3494], ["Ge", 0.7565, 0.0054, 0.3518], ["Ge", 0.503, 0.7529, 0.3491], ["Ge", 0.7648, 0.5148, 0.3493], ["Ge", 0.125, 0.125, 0.3064], ["Ge", 0.375, 0.375, 0.3064], ["Ge", 0.125, 0.625, 0.3064], ["Ge", 0.375, 0.875, 0.3064], ["Ge", 0.625, 0.125, 0.3064], ["Ge", 0.875, 0.375, 0.3064], ["Ge", 0.625, 0.625, 0.3064], ["Ge", 0.875, 0.875, 0.3064], ["Ge", 0.0, 0.0, 0.2627], ["Ge", 0.25, 0.25, 0.2627], ["Ge", 0.0, 0.5, 0.2627], ["Ge", 0.25, 0.75, 0.2627], ["Ge", 0.5, 0.0, 0.2627], ["Ge", 0.75, 0.25, 0.2627], ["Ge", 0.5, 0.5, 0.2627], ["Ge", 0.75, 0.75, 0.2627], ["Ge", 0.125, 0.375, 0.2189], ["Ge", 0.375, 0.125, 0.2189], ["Ge", 0.125, 0.875, 0.2189], ["Ge", 0.375, 0.625, 0.2189], ["Ge", 0.625, 0.375, 0.2189], ["Ge", 0.875, 0.125, 0.2189], ["Ge", 0.625, 0.875, 0.2189], ["Ge", 0.875, 0.625, 0.2189], ["Ge", 0.0, 0.25, 0.1751], ["Ge", 0.25, 0.0, 0.1751], ["Ge", 0.0, 0.75, 0.1751], ["Ge", 0.25, 0.5, 0.1751], ["Ge", 0.5, 0.25, 0.1751], ["Ge", 0.75, 0.0, 0.1751], ["Ge", 0.5, 0.75, 0.1751], ["Ge", 0.75, 0.5, 0.1751], ["Ge", 0.125, 0.125, 0.1313], ["Ge", 0.375, 0.375, 0.1313], ["Ge", 0.125, 0.625, 0.1313], ["Ge", 0.375, 0.875, 0.1313], ["Ge", 0.625, 0.125, 0.1313], ["Ge", 0.875, 0.375, 0.1313], ["Ge", 0.625, 0.625, 0.1313], ["Ge", 0.875, 0.875, 0.1313], ["Ge", 0.9942, 0.0037, 0.0854], ["Ge", 0.2554, 0.2458, 0.0848], ["Ge", 0.0024, 0.4974, 0.0871], ["Ge", 0.2502, 0.7488, 0.0899], ["Ge", 0.5056, 0.0012, 0.0853], ["Ge", 0.7501, 0.2508, 0.0856], ["Ge", 0.5113, 0.4919, 0.0882], ["Ge", 0.7506, 0.7502, 0.0855], ["Ge", 0.1189, 0.3635, 0.0423], ["Ge", 0.3904, 0.1292, 0.0376], ["Ge", 0.1222, 0.87, 0.0473], ["Ge", 0.384, 0.6256, 0.0503], ["Ge", 0.6071, 0.3514, 0.0406], ["Ge", 0.8759, 0.13, 0.037], ["Ge", 0.6349, 0.8807, 0.0398], ["Ge", 0.8792, 0.6237, 0.0426], ["Ge", 0.986, 0.2715, 0.9882], ["Ge", 0.2545, 0.9846, 0.0052], ["Ge", 0.0267, 0.7284, 0.9989], ["Ge", 0.2489, 0.5065, 0.011], ["Ge", 0.507, 0.1641, 0.9692], ["Ge", 0.7546, 0.0054, 0.9888], ["Ge", 0.4738, 0.7738, 0.0047], ["Ge", 0.7587, 0.4775, 0.0076], ["Y", 0.2706, 0.2844, 0.8164], ["Mg", 0.8553, 0.0218, 0.7853], ["O", 0.3586, 0.1424, 0.7771], ["O", 0.7984, 0.3389, 0.7131], ["O", 0.0814, 0.9861, 0.8862], ["O", 0.9407, 0.8305, 0.6419], ["O", 0.0317, 0.7651, 0.9441], ["Y", 0.4118, 0.4989, 0.6707], ["O", 0.0326, 0.9757, 0.7929], ["O", 0.2977, 0.5785, 0.6223], ["Y", 0.776, 0.3965, 0.5304], ["Mg", 0.5484, 0.1862, 0.6492], ["Y", 0.4156, 0.4128, 0.9101], ["Y", 0.5053, 0.2544, 0.507], ["Y", 0.4235, 0.9024, 0.9165], ["O", 0.8415, 0.0516, 0.6442], ["Mg", 0.2851, 0.4681, 0.5746], ["Y", 0.0638, 0.8788, 0.5324], ["Mg", 0.6644, 0.2402, 0.7326], ["O", 0.2051, 0.8796, 0.6255], ["O", 0.4603, 0.8155, 0.6317], ["O", 0.7039, 0.523, 0.9584], ["O", 0.4475, 0.0648, 0.6206], ["Y", 0.8722, 0.9211, 0.6967], ["Mg", 0.8794, 0.6669, 0.6252], ["O", 0.3664, 0.4002, 0.7681], ["O", 0.4907, 0.8431, 0.5423], ["Y", 0.7276, 0.2291, 0.8407], ["O", 0.2621, 0.1364, 0.6788], ["O", 0.2426, 0.6458, 0.7083], ["O", 0.63, 0.0655, 0.9607], ["Y", 0.1867, 0.8714, 0.8457], ["O", 0.2847, 0.8887, 0.7078], ["Y", 0.9915, 0.3584, 0.8756], ["O", 0.0227, 0.6126, 0.6576], ["Y", 0.1203, 0.7839, 0.6804], ["Mg", 0.532, 0.9343, 0.5942], ["O", 0.6549, 0.3255, 0.7867], ["Y", 0.0636, 0.0357, 0.6296], ["O", 0.853, 0.363, 0.981], ["Y", 0.6679, 0.7509, 0.7672], ["Y", 0.6937, 0.6792, 0.5485], ["O", 0.9706, 0.918, 0.4747], ["Y", 0.4492, 0.0086, 0.813], ["O", 0.0486, 0.2611, 0.9384], ["O", 0.2262, 0.7695, 0.4767], ["Y", 0.3851, 0.2485, 0.7201], ["O", 0.1185, 0.4445, 0.5886], ["O", 0.5432, 0.1341, 0.7072], ["O", 0.397, 0.0916, 0.9408], ["Y", 0.2028, 0.5049, 0.7505], ["O", 0.5056, 0.6328, 0.7117], ["O", 0.5171, 0.7423, 0.9539], ["Y", 0.22, 0.1326, 0.9066], ["Y", 0.7741, 0.1595, 0.5878], ["O", 0.3314, 0.6062, 0.5372], ["Mg", 0.1493, 0.5793, 0.8383], ["Y", 0.9038, 0.5857, 0.7132], ["O", 0.6365, 0.2726, 0.5583], ["Mg", 0.6185, 0.9885, 0.7242], ["O", 0.3399, 0.2712, 0.8779], ["O", 0.1764, 0.1731, 0.5868], ["O", 0.5362, 0.0504, 0.4821], ["O", 0.6094, 0.0682, 0.8454], ["Mg", 0.3198, 0.1881, 0.6221], ["Mg", 0.6904, 0.4241, 0.6696], ["O", 0.546, 0.3784, 0.7082], ["O", 0.8946, 0.3165, 0.8129], ["O", 0.531, 0.8957, 0.7647], ["O", 0.1218, 0.116, 0.4626], ["O", 0.6182, 0.5115, 0.5399], ["O", 0.5374, 0.5377, 0.8812], ["O", 0.5182, 0.6584, 0.7938], ["O", 0.1459, 0.2261, 0.752], ["O", 0.8707, 0.3949, 0.4618], ["Mg", 0.8098, 0.4053, 0.77], ["O", 0.2347, 0.4, 0.6883], ["Mg", 0.3587, 0.8757, 0.5052], ["O", 0.141, 0.6171, 0.9926], ["O", 0.8041, 0.3281, 0.8902], ["O", 0.7738, 0.5822, 0.6647], ["O", 0.9632, 0.7642, 0.7325], ["O", 0.4122, 0.3736, 0.551], ["Mg", 0.2152, 0.1236, 0.5313], ["O", 0.796, 0.748, 0.8881], ["O", 0.7041, 0.2609, 0.6408], ["O", 0.7205, 0.8003, 0.4931], ["Mg", 0.0212, 0.5536, 0.556], ["O", 0.2906, 0.5334, 0.8766], ["O", 0.6867, 0.9906, 0.5697], ["O", 0.0451, 0.5452, 0.8917], ["O", 0.9623, 0.9887, 0.573], ["O", 0.7316, 0.7643, 0.6051], ["O", 0.6891, 0.2692, 0.4802], ["Y", 0.4154, 0.661, 0.849], ["O", 0.3919, 0.8879, 0.4452], ["Mg", 0.8498, 0.2106, 0.6758], ["O", 0.1347, 0.4255, 0.814], ["O", 0.8439, 0.9613, 0.9475], ["Y", 0.3675, 0.7581, 0.7486], ["Mg", 0.7174, 0.356, 0.9381], ["Y", 0.6474, 0.6603, 0.9141], ["Mg", 0.4603, 0.5139, 0.5188], ["Mg", 0.5412, 0.389, 0.5924], ["O", 0.4652, 0.4225, 0.4677], ["O", 0.2914, 0.7695, 0.8927], ["Mg", 0.1515, 0.5099, 0.6468], ["O", 0.3098, 0.2153, 0.4909], ["O", 0.011, 0.2295, 0.651], ["O", 0.059, 0.5288, 0.4923], ["O", 0.4313, 0.3128, 0.637], ["O", 0.5506, 0.8195, 0.8732], ["Y", 0.6144, 0.7031, 0.6586], ["O", 0.1125, 0.212, 0.8524], ["Mg", 0.8272, 0.9126, 0.603], ["O", 0.853, 0.5747, 0.5602], ["O", 0.3543, 0.8699, 0.9844], ["O", 0.7981, 0.8608, 0.8011], ["Y", 0.5511, 0.4843, 0.7647], ["Mg", 0.0168, 0.9439, 0.9389], ["Y", 0.197, 0.6236, 0.9254], ["Mg", 0.9542, 0.6952, 0.8891], ["O", 0.2895, 0.9012, 0.7912], ["Y", 0.1914, 0.0252, 0.7457], ["O", 0.565, 0.5228, 0.6309], ["O", 0.694, 0.8365, 0.704], ["O", 0.1087, 0.7037, 0.5538], ["O", 0.2679, 0.6484, 0.7983], ["O", 0.7764, 0.0749, 0.7352], ["Mg", 0.1908, 0.6333, 0.5067], ["O", 0.0572, 0.9812, 0.6968], ["O", 0.8978, 0.2883, 0.5632], ["Mg", 0.6263, 0.9356, 0.5166], ["O", 0.6118, 0.6206, 0.4553], ["Mg", 0.0132, 0.0784, 0.8433], ["O", 0.1609, 0.0221, 0.9639], ["Mg", 0.0461, 0.2914, 0.5947], ["Mg", 0.1328, 0.2578, 0.6923], ["Y", 0.3155, 0.7449, 0.5909], ["O", 0.3046, 0.4838, 0.9605], ["Mg", 0.0328, 0.3243, 0.78], ["O", 0.3262, 0.0014, 0.8682], ["Mg", 0.9664, 0.8057, 0.7916], ["Y", 0.7318, 0.9229, 0.8645], ["O", 0.5534, 0.2939, 0.9429], ["O", 0.7461, 0.5673, 0.76], ["Mg", 0.347, 0.953, 0.6564], ["O", 0.0106, 0.4589, 0.7434], ["O", 0.8457, 0.0755, 0.842], ["O", 0.2353, 0.9573, 0.5328], ["O", 0.0471, 0.7315, 0.8385]]}, "structure_after_r2scan": {"lattice_angstrom": [[11.361, 0.0, 0.0], [0.0, 11.361, 0.0], [0.0, 0.0, 32.439]], "sites_fractional": [["Ge", 0.0149, 0.0062, 0.4381], ["Ge", 0.2267, 0.2115, 0.4427], ["Ge", 0.9793, 0.4785, 0.4442], ["Ge", 0.2708, 0.7786, 0.4271], ["Ge", 0.4862, 0.9949, 0.4318], ["Ge", 0.7611, 0.2812, 0.4355], ["Ge", 0.5209, 0.5083, 0.4319], ["Ge", 0.7137, 0.7353, 0.4415], ["Ge", 0.1217, 0.3684, 0.4005], ["Ge", 0.3695, 0.1317, 0.3922], ["Ge", 0.1246, 0.8861, 0.3892], ["Ge", 0.3778, 0.6229, 0.3924], ["Ge", 0.6343, 0.3825, 0.3876], ["Ge", 0.874, 0.126, 0.3986], ["Ge", 0.6244, 0.8747, 0.3928], ["Ge", 0.8754, 0.6312, 0.4015], ["Ge", 0.9993, 0.2481, 0.3522], ["Ge", 0.2535, 0.0041, 0.3472], ["Ge", 0.9979, 0.7494, 0.3515], ["Ge", 0.2462, 0.495, 0.3523], ["Ge", 0.5013, 0.2536, 0.3494], ["Ge", 0.7529, 0.0024, 0.3513], ["Ge", 0.4998, 0.7497, 0.3488], ["Ge", 0.7607, 0.5116, 0.3493], ["Ge", 0.125, 0.125, 0.3064], ["Ge", 0.375, 0.375, 0.3064], ["Ge", 0.125, 0.625, 0.3064], ["Ge", 0.375, 0.875, 0.3064], ["Ge", 0.625, 0.125, 0.3064], ["Ge", 0.875, 0.375, 0.3064], ["Ge", 0.625, 0.625, 0.3064], ["Ge", 0.875, 0.875, 0.3064], ["Ge", 0.0, 0.0, 0.2627], ["Ge", 0.25, 0.25, 0.2627], ["Ge", 0.0, 0.5, 0.2627], ["Ge", 0.25, 0.75, 0.2627], ["Ge", 0.5, 0.0, 0.2627], ["Ge", 0.75, 0.25, 0.2627], ["Ge", 0.5, 0.5, 0.2627], ["Ge", 0.75, 0.75, 0.2627], ["Ge", 0.125, 0.375, 0.2189], ["Ge", 0.375, 0.125, 0.2189], ["Ge", 0.125, 0.875, 0.2189], ["Ge", 0.375, 0.625, 0.2189], ["Ge", 0.625, 0.375, 0.2189], ["Ge", 0.875, 0.125, 0.2189], ["Ge", 0.625, 0.875, 0.2189], ["Ge", 0.875, 0.625, 0.2189], ["Ge", 0.0, 0.25, 0.1751], ["Ge", 0.25, 0.0, 0.1751], ["Ge", 0.0, 0.75, 0.1751], ["Ge", 0.25, 0.5, 0.1751], ["Ge", 0.5, 0.25, 0.1751], ["Ge", 0.75, 0.0, 0.1751], ["Ge", 0.5, 0.75, 0.1751], ["Ge", 0.75, 0.5, 0.1751], ["Ge", 0.125, 0.125, 0.1313], ["Ge", 0.375, 0.375, 0.1313], ["Ge", 0.125, 0.625, 0.1313], ["Ge", 0.375, 0.875, 0.1313], ["Ge", 0.625, 0.125, 0.1313], ["Ge", 0.875, 0.375, 0.1313], ["Ge", 0.625, 0.625, 0.1313], ["Ge", 0.875, 0.875, 0.1313], ["Ge", 0.996, 0.0017, 0.0874], ["Ge", 0.2524, 0.2462, 0.0852], ["Ge", 0.9986, 0.4984, 0.0874], ["Ge", 0.2493, 0.7474, 0.0897], ["Ge", 0.4999, 0.0028, 0.0867], ["Ge", 0.7482, 0.2538, 0.0871], ["Ge", 0.5101, 0.4918, 0.0888], ["Ge", 0.7479, 0.7507, 0.086], ["Ge", 0.1128, 0.3618, 0.0432], ["Ge", 0.3807, 0.1237, 0.0381], ["Ge", 0.114, 0.8641, 0.0476], ["Ge", 0.3814, 0.6207, 0.0499], ["Ge", 0.5989, 0.3459, 0.0424], ["Ge", 0.875, 0.129, 0.0426], ["Ge", 0.6255, 0.8814, 0.0421], ["Ge", 0.8666, 0.6161, 0.0422], ["Ge", 0.9759, 0.2633, 0.9912], ["Ge", 0.2476, 0.9732, 0.0057], ["Ge", 0.0154, 0.7188, 0.0013], ["Ge", 0.2416, 0.5036, 0.0123], ["Ge", 0.496, 0.1513, 0.9713], ["Ge", 0.7495, 0.0116, 0.9977], ["Ge", 0.4704, 0.7697, 0.0062], ["Ge", 0.7471, 0.4664, 0.0067], ["Y", 0.2288, 0.256, 0.8157], ["Mg", 0.8242, 0.9917, 0.7823], ["O", 0.3145, 0.1156, 0.7763], ["O", 0.7585, 0.3091, 0.7142], ["O", 0.0482, 0.9597, 0.8875], ["O", 0.9003, 0.7959, 0.6413], ["O", 0.007, 0.7431, 0.9461], ["Y", 0.3732, 0.4721, 0.6737], ["O", 0.9976, 0.9429, 0.7938], ["O", 0.2618, 0.543, 0.6241], ["Y", 0.7524, 0.3841, 0.532], ["Mg", 0.5132, 0.1427, 0.6509], ["Y", 0.3809, 0.3877, 0.9093], ["Y", 0.4929, 0.2412, 0.5056], ["Y", 0.3919, 0.8742, 0.9159], ["O", 0.8085, 0.0224, 0.6451], ["Mg", 0.2562, 0.4336, 0.575], ["Y", 0.0485, 0.8666, 0.5355], ["Mg", 0.6236, 0.2108, 0.7337], ["O", 0.1652, 0.8488, 0.6253], ["O", 0.4226, 0.7777, 0.6275], ["O", 0.6876, 0.4992, 0.9572], ["O", 0.4153, 0.0239, 0.6219], ["Y", 0.8307, 0.8859, 0.6948], ["Mg", 0.8419, 0.6345, 0.6222], ["O", 0.3239, 0.372, 0.7684], ["O", 0.4911, 0.818, 0.5369], ["Y", 0.6914, 0.1955, 0.8427], ["O", 0.2147, 0.1067, 0.6791], ["O", 0.208, 0.616, 0.709], ["O", 0.652, 0.1129, 0.9703], ["Y", 0.1489, 0.8435, 0.8457], ["O", 0.2486, 0.858, 0.7072], ["Y", 0.9553, 0.3307, 0.8766], ["O", 0.9868, 0.5796, 0.6574], ["Y", 0.0795, 0.7515, 0.6803], ["Mg", 0.5089, 0.8973, 0.5926], ["O", 0.6157, 0.2928, 0.7891], ["Y", 0.0301, 0.0113, 0.6322], ["O", 0.8424, 0.3501, 0.983], ["Y", 0.6226, 0.7126, 0.7608], ["Y", 0.6661, 0.6717, 0.5421], ["O", 0.9689, 0.9151, 0.4769], ["Y", 0.4073, 0.9839, 0.8115], ["O", 0.0322, 0.2422, 0.9413], ["O", 0.2268, 0.7489, 0.4775], ["Y", 0.3445, 0.2202, 0.7184], ["O", 0.0873, 0.4184, 0.5872], ["O", 0.5032, 0.1027, 0.7095], ["O", 0.4082, 0.0592, 0.9413], ["Y", 0.1611, 0.4777, 0.7511], ["O", 0.4735, 0.6094, 0.7122], ["O", 0.5141, 0.7389, 0.9556], ["Y", 0.1885, 0.1074, 0.9046], ["Y", 0.7477, 0.1395, 0.5887], ["O", 0.3028, 0.5755, 0.5401], ["Mg", 0.1087, 0.5513, 0.839], ["Y", 0.8649, 0.5507, 0.7115], ["O", 0.6154, 0.2564, 0.5582], ["Mg", 0.581, 0.9579, 0.7249], ["O", 0.3052, 0.2434, 0.8768], ["O", 0.147, 0.1481, 0.5858], ["O", 0.5261, 0.0436, 0.482], ["O", 0.5679, 0.0379, 0.8447], ["Mg", 0.2848, 0.1485, 0.6232], ["Mg", 0.6498, 0.3932, 0.6714], ["O", 0.5069, 0.3491, 0.711], ["O", 0.8543, 0.2876, 0.8146], ["O", 0.4954, 0.8664, 0.7663], ["O", 0.1129, 0.1129, 0.4628], ["O", 0.5981, 0.5019, 0.5393], ["O", 0.5, 0.5135, 0.8815], ["O", 0.4782, 0.6265, 0.7936], ["O", 0.0994, 0.1941, 0.7529], ["O", 0.858, 0.3875, 0.4618], ["Mg", 0.769, 0.3743, 0.771], ["O", 0.1958, 0.3706, 0.6896], ["Mg", 0.3479, 0.8589, 0.5065], ["O", 0.1341, 0.6139, 0.9952], ["O", 0.7736, 0.2866, 0.8938], ["O", 0.7359, 0.5514, 0.6628], ["O", 0.9267, 0.7276, 0.7314], ["O", 0.3913, 0.347, 0.5534], ["Mg", 0.1969, 0.1102, 0.5291], ["O", 0.7606, 0.7293, 0.8877], ["O", 0.6618, 0.2294, 0.642], ["O", 0.721, 0.8007, 0.4909], ["Mg", 0.9987, 0.5369, 0.5547], ["O", 0.2515, 0.5051, 0.8766], ["O", 0.6613, 0.9739, 0.5704], ["O", 0.0051, 0.5197, 0.8935], ["O", 0.9343, 0.9654, 0.5748], ["O", 0.6886, 0.7428, 0.6026], ["O", 0.6768, 0.2603, 0.4797], ["Y", 0.3769, 0.6339, 0.8489], ["O", 0.3801, 0.8838, 0.4467], ["Mg", 0.8102, 0.1769, 0.6782], ["O", 0.0918, 0.3962, 0.8153], ["O", 0.843, 0.9471, 0.9626], ["Y", 0.3275, 0.7286, 0.7492], ["Mg", 0.6949, 0.3157, 0.9438], ["Y", 0.617, 0.6332, 0.9134], ["Mg", 0.4378, 0.4914, 0.5237], ["Mg", 0.5088, 0.3443, 0.5981], ["O", 0.4556, 0.4179, 0.4695], ["O", 0.2554, 0.742, 0.8941], ["Mg", 0.1141, 0.4755, 0.6461], ["O", 0.2975, 0.208, 0.491], ["O", 0.9718, 0.204, 0.6508], ["O", 0.0418, 0.5154, 0.4919], ["O", 0.3942, 0.2704, 0.6414], ["O", 0.5106, 0.7842, 0.872], ["Y", 0.5766, 0.6695, 0.6546], ["O", 0.0726, 0.182, 0.8538], ["Mg", 0.7954, 0.8872, 0.6022], ["O", 0.8311, 0.5632, 0.5605], ["O", 0.3448, 0.8552, 0.9874], ["O", 0.7589, 0.8276, 0.7939], ["Y", 0.5106, 0.4497, 0.7676], ["Mg", 0.0006, 0.9223, 0.9424], ["Y", 0.1612, 0.5964, 0.9258], ["Mg", 0.9188, 0.6736, 0.8905], ["O", 0.2516, 0.8734, 0.7912], ["Y", 0.1528, 0.9955, 0.7446], ["O", 0.5255, 0.4837, 0.634], ["O", 0.6494, 0.8085, 0.7004], ["O", 0.0907, 0.6861, 0.5533], ["O", 0.2258, 0.6217, 0.7991], ["O", 0.74, 0.0467, 0.7335], ["Mg", 0.1738, 0.6156, 0.5058], ["O", 0.0164, 0.9457, 0.6976], ["O", 0.869, 0.2681, 0.5635], ["Mg", 0.6164, 0.9275, 0.5149], ["O", 0.6161, 0.6153, 0.4575], ["Mg", 0.9729, 0.0463, 0.8444], ["O", 0.1574, 0.9974, 0.962], ["Mg", 0.0162, 0.2649, 0.5937], ["Mg", 0.0905, 0.2318, 0.6932], ["Y", 0.2702, 0.7064, 0.5918], ["O", 0.2836, 0.4706, 0.9611], ["Mg", 0.9903, 0.2955, 0.7806], ["O", 0.2915, 0.9744, 0.8689], ["Mg", 0.9293, 0.7728, 0.7902], ["Y", 0.6841, 0.8835, 0.8541], ["O", 0.5188, 0.2857, 0.945], ["O", 0.706, 0.5336, 0.7598], ["Mg", 0.3148, 0.908, 0.6544], ["O", 0.9714, 0.4284, 0.7437], ["O", 0.8049, 0.0388, 0.8397], ["O", 0.2223, 0.943, 0.5329], ["O", 0.0084, 0.705, 0.8392]]}, "definitions": "The barrier for holes is the channel's valence edge less the insulator's, and that for electrons is the insulator's conduction edge less the channel's. By our own rule, the glass's valence edge passes over one filled level for every 20 anions, which in oxides usually puts it 0.2 to 0.7 eV under the highest, and with nitrogen can put it further. Its conduction edge passes over up to as many empty levels that are spread over fewer than ten atoms.", "run_times": ["r²SCAN and HSE06 on the channel's crystal in our DFT code (8 atoms): 44 s on 16 vCPUs (Intel Xeon).", "melt, quench and vibrations of the glass with PET-MAD, 6 runs (108 atoms): 1,428 to 1,977 s each on 4 vCPUs (AMD EPYC).", "r²SCAN relaxation of the glass in our DFT code, 6 runs (108 atoms): 84 to 479 s each on 16 vCPUs (AMD EPYC, Intel Xeon).", "levels of the glass in our DFT code, once with HSE06 and twice with dielectric-dependent PBE0, 6 runs (108 atoms): 195 to 563 s each on 16 vCPUs (AMD EPYC, Intel Xeon).", "melt and quench of the insulator on the channel with PET-MAD, 10 runs (239 atoms): 524 to 2,145 s each on 16 vCPUs (AMD EPYC, Intel Xeon).", "r²SCAN relaxation of the stack in our DFT code, 10 runs (239 atoms): 228 to 944 s each on 16 vCPUs (AMD EPYC, Intel Xeon)."]}